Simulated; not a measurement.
{"property": "hyperfine couplings of a paramagnetic defect, as ESR and ENDOR would see them", "host": "monoclinic HfO₂", "formula": "HfO2", "defect": "Sc on a site of Hf next to an interstitial H", "symbol": "Sc_Hf–H_i", "charge": 1, "spin_S": "1/2", "method": "Every coupling is calculated by DFT, and not measured, in the plane-wave PAW program VASP 6.6.1 (a patched build), with the tensors as in Szász, Hornos, Marsman and Gali (Phys. Rev. B 88, 075202). Each is under its method's name: the screened hybrid HSE06; DD-PBE0, an unscreened hybrid with a share of 1/ε∞ = 0.22 of exact exchange (with ε∞ from r²SCAN in our DFT code); the meta-GGA r²SCAN; or the GGA PBEsol. With less exact exchange a trapped carrier tends to spread further. The cell has 144 sites, on r²SCAN's lattice from our DFT code, with the Γ point alone, a cutoff of 400 eV and the PAW files H, Hf_sv, O and Sc_sv. The starting structure and the spin came from an earlier search over sites, shapes and spins, in r²SCAN and HSE06 in our DFT code. HSE06 relaxed it at that spin, aiming at forces under 0.05 eV/Å. Each method was then made self-consistent at that one structure and spin, from HSE06's orbitals. The contact term includes VASP's perturbative term for the core's polarisation at O and Sc, which VASP finds with a GGA's potential in every method. It leaves out the frozen core's polarisation at Hf. No quadrupole coupling is given for Hf, as the field gradient there depends too much on the PAW file or on spin–orbit coupling. The calculation is scalar-relativistic, with no spin–orbit coupling, and so has no g shift and no orbital term. It has no vibrations either. Nuclear spins, moments and abundances are from EasySpin's table, after Stone (IAEA INDC(NDS)-0658 and 0650).", "lab_check": "For nuclei other than transition-metal guests' own, the method passed its check against 73 measured couplings of 45 centres: HSE06's median error in a coupling's size was 7%, with 65 within 30%. DD-PBE0's was 7%, r²SCAN's 10% and PBEsol's 19%. HSE06's median error in 16 measured quadrupole couplings' sizes was 8%, and 58 of 71 centres had the point group of their source's model. Signs weren't checked, and many of the measured values were read from abstracts or from others' tables. Another 8 measured centres have no finished calculation.", "known_error": "In tests in HSE06 on a few centres, the largest coupling of the atom with the most spin changed by up to 7% in a cell twice as large (5 centres, in SiC, AlN, Si₃N₄ and HfO₂), by up to 3% with a higher cutoff and finer grids (9 centres), and by under 1% when relaxed further (10). In the first two of those tests, weaker couplings changed by up to 11% and 6%. All of those were at the Γ point. For five more centres in smaller cells of InGaZnO₄, In₂O₃ and ZnO, three of them at a mean-value point, the higher cutoff and finer grids changed none by over 4%. In narrower gaps the spin reaches further, and the errors are larger: for Se⁺ in Si, in PBEsol, 512 sites on a mesh changed the nearest Si's coupling by about 20%, and a weaker one by over a factor of two. Each PAW file was tested on a few small radicals or free ions, against all-electron X2C in PySCF in the same functional, with the coupling's operator by our own code. Each isotope below has VASP's error in a for the worst test with s-like spin, and for the worst with pure p or d spin, whose a comes from polarisation alone, where there was such a test. Those errors are percentages of the all-electron HSE06 value, and a positive one lies on the side away from zero. With p or d spin, much of r²SCAN's and PBEsol's difference from HSE06 in a is this error in the core's treatment, so b and the atoms' spins compare the functionals more fairly. The field gradients weren't tested in that way. Quadrupole couplings of B, Zn, Ga, Ge and In may be somewhat off. Searching 61 defects again, with three times the random moves, found a lower state at 7 of their 183 stable charges (4%).", "definitions": "Couplings are for H = S·A·I, with the state's whole spin S, and include the sign of the isotope's magnetic moment. The isotropic part a is the contact term. The axial part b is half of the dipolar principal value of largest size, so an axial tensor has a + 2b along its axis and a − b across it. At g = 2, 28.0 MHz splits a line by 1 mT. Vzz is the electric field gradient's principal value of largest size, and η is |Vxx − Vyy|/|Vzz|. In the methods other than HSE06, b and Vzz are from the principal values whose axes lie nearest to HSE06's. An atom's spin is the net spin, in electrons, of all the space that is nearer to it than to any other atom, so a vacancy's is shared among its neighbours. The parts by angular momentum are those within its PAW sphere, which misses much of a diffuse orbital and can take in some of a neighbour's. Places are in Å from the defect's middle. They and the axes are in the Cartesian frame of the primitive cell below. A small v is a vacancy.", "structure_in_HSE06": {"in_words": "One H lies between the sites, with 1 O at 0.98 Å. One Sc lies on a 7-fold site of Hf, with 7 O at 2.10 to 2.27 Å and 1 H at 2.27 Å. Those two atoms are 2.27 Å apart.", "atoms_as_element_x_y_z_spin": ["H -1.12 0.07 0.14 0.00", "Sc 1.12 -0.07 -0.14 -0.01", "O -0.88 0.88 -0.35 0.00", "O -0.26 -1.53 0.48 0.07", "O 1.62 1.41 1.26 0.00", "O 2.52 -1.24 -1.22 0.00", "O 2.11 -1.14 1.46 0.00", "O 2.03 1.47 -1.39 0.01", "O 0.13 -0.75 -2.07 0.81", "O -2.60 -1.17 -1.16 0.01", "O -3.04 -1.10 1.45 0.00", "Hf -1.67 0.38 -2.40 -0.01", "Hf -2.02 2.60 0.31 0.00", "O -1.24 1.88 2.16 0.00", "Hf -1.95 -2.68 0.25 0.00", "O -3.09 1.51 -1.37 0.00", "O -3.54 1.40 1.24 0.00"]}, "spin_on_all_atoms_by_element": {"HSE06": {"H": 0.0, "Hf": -0.03, "O": 1.04, "Sc": -0.01}, "DD-PBE0": {"H": 0.0, "Hf": -0.03, "O": 1.04, "Sc": -0.01}, "r²SCAN": {"H": 0.0, "Hf": -0.04, "O": 1.05, "Sc": -0.01}, "PBEsol": {"H": 0.0, "Hf": -0.04, "O": 1.05, "Sc": -0.01}}, "isotopes": {"⁴⁵Sc": {"I": "7/2", "γ/2π_MHz/T": 10.359, "Q_barn": -0.22, "natural_abundance_percent": 100.0, "tests_on_radicals": {"with pure d spin": {"all_electron_a_in_HSE06_MHz": -230, "VASP's_error_percent": {"HSE06": 3, "r²SCAN": -24, "PBEsol": 4}}, "with s-like spin": {"all_electron_a_in_HSE06_MHz": 1569, "VASP's_error_percent": {"HSE06": -4, "r²SCAN": 1, "PBEsol": -4}}, "VASP's_error_in_b_in_HSE06_percent": 13}}, "¹H": {"I": "1/2", "γ/2π_MHz/T": 42.577, "natural_abundance_percent": 99.9885, "tests_on_radicals": {"with s-like spin": {"all_electron_a_in_HSE06_MHz": 1440, "VASP's_error_percent": {"HSE06": 0, "r²SCAN": 1, "PBEsol": 0}}}}, "¹⁷O": {"I": "5/2", "γ/2π_MHz/T": -5.774, "Q_barn": -0.0256, "natural_abundance_percent": 0.038, "tests_on_radicals": {"with s-like spin": {"all_electron_a_in_HSE06_MHz": -275, "VASP's_error_percent": {"HSE06": 3, "r²SCAN": 15, "PBEsol": 6}}, "with pure p spin": {"all_electron_a_in_HSE06_MHz": -58.8, "VASP's_error_percent": {"HSE06": 5, "r²SCAN": 69, "PBEsol": 19}}, "VASP's_error_in_b_in_HSE06_percent": 2}}, "¹⁷⁷Hf": {"I": "7/2", "γ/2π_MHz/T": 1.728, "Q_barn": 3.37, "natural_abundance_percent": 18.6, "tests_on_radicals": {"with pure d spin": "none", "with s-like spin": {"all_electron_a_in_HSE06_MHz": 511, "VASP's_error_percent": {"HSE06": 10, "r²SCAN": 10, "PBEsol": 12}}, "VASP's_error_in_b_in_HSE06_percent": -7}}}, "about_the_shells": "No symmetry was imposed on the runs. The approximate point group has those of the crystal's operations that keep the nearby atoms within 0.07 Å (0.2 Å in a flexible network, if its bonds match), and the main spins and their couplings within 15%, in HSE06 or on a mesh if one was run. Spins and tensors are averaged over it, since the supercell and its k-point often have less symmetry than the defect. Where they split like nuclei by more than that, the group found is too low. A shell is the nuclei of one element that lie about as far from the defect's middle and whose principal values match within about 5% of the largest, by symmetry or by chance. Its values are their mean, and its place, neighbours and axis are those of one of them. Only the defect's own atoms, those with the most spin and the most strongly coupled are given, and none that lies nearly as close to the defect's image in the next cell. The values are for one frozen structure, whose spin can be gathered on fewer atoms than ESR finds. A real centre that hops or tunnels between like distortions shows their average, and one on another of the host's sites may differ.", "approximate_point_group": "C1", "shells": [{"nucleus": "⁴⁵Sc", "count": 1, "role": "the defect's own", "place_Å": "1.12 -0.07 -0.14", "from_the_nearest_atom_with_the_most_spin_Å": 2.27, "neighbours": "7 O at 2.10 to 2.27 Å and 1 H at 2.27 Å", "spin_on_each_atom": {"HSE06": -0.01, "DD-PBE0": -0.01, "r²SCAN": -0.01, "PBEsol": -0.008}, "spin_in_its_sphere_in_HSE06": {"s": -0.001, "p": -0.002, "d": -0.01}, "isotropic_a_MHz": {"HSE06": -10.1, "DD-PBE0": -9.76, "r²SCAN": -11.1, "PBEsol": -6.63}, "core's_part_of_a_in_HSE06_MHz": 1.41, "axial_b_MHz": {"HSE06": -0.31, "DD-PBE0": -0.3, "r²SCAN": -0.19, "PBEsol": 0.0}, "principal_values_in_HSE06_MHz": [-10.7, -9.97, -9.52], "axis_of_b_in_HSE06": "0.31 0.92 -0.25", "quadrupole_coupling_eQVzz/h_MHz": {"HSE06": 10.5, "DD-PBE0": 10.5, "r²SCAN": 10.2, "PBEsol": 9.77}, "η_in_HSE06": 0.74}, {"nucleus": "¹H", "count": 1, "role": "the defect's own", "place_Å": "-1.12 0.07 0.14", "from_the_nearest_atom_with_the_most_spin_Å": 2.67, "neighbours": "1 O at 0.98 Å and 1 Sc at 2.27 Å", "spin_on_each_atom": {"HSE06": -0.001, "DD-PBE0": -0.001, "r²SCAN": -0.001, "PBEsol": -0.001}, "isotropic_a_MHz": {"HSE06": 0.26, "DD-PBE0": 0.24, "r²SCAN": 0.18, "PBEsol": 0.2}, "axial_b_MHz": {"HSE06": 3.03, "DD-PBE0": 2.94, "r²SCAN": 2.45, "PBEsol": 1.74}, "principal_values_in_HSE06_MHz": [6.31, -3.78, -1.76], "axis_of_b_in_HSE06": "-0.47 0.42 0.78"}, {"nucleus": "¹⁷O", "count": 1, "role": "the one with the most spin in HSE06", "place_Å": "0.13 -0.75 -2.07", "neighbours": "2 Hf at 2.15 to 2.19 Å and 1 Sc at 2.27 Å", "spin_on_each_atom": {"HSE06": 0.806, "DD-PBE0": 0.785, "r²SCAN": 0.663, "PBEsol": 0.486}, "spin_in_its_sphere_in_HSE06": {"s": 0.012, "p": 0.645}, "isotropic_a_MHz": {"HSE06": -45.3, "DD-PBE0": -42.3, "r²SCAN": -79.1, "PBEsol": -19.2}, "core's_part_of_a_in_HSE06_MHz": 102, "axial_b_MHz": {"HSE06": -120, "DD-PBE0": -117, "r²SCAN": -100.0, "PBEsol": -71.2}, "principal_values_in_HSE06_MHz": [-285, 74.7, 74.2], "axis_of_b_in_HSE06": "0.45 0.65 -0.60", "quadrupole_coupling_eQVzz/h_MHz": {"HSE06": -14.1, "DD-PBE0": -13.8, "r²SCAN": -11.4, "PBEsol": -7.64}, "η_in_HSE06": 0.22}, {"nucleus": "¹⁷O", "count": 1, "place_Å": "-0.26 -1.53 0.48", "from_the_nearest_atom_with_the_most_spin_Å": 2.69, "neighbours": "1 H at 1.84 Å, 2 Hf at 2.05 to 2.18 Å and 1 Sc at 2.11 Å", "spin_on_each_atom": {"HSE06": 0.071, "DD-PBE0": 0.077, "r²SCAN": 0.098, "PBEsol": 0.103}, "spin_in_its_sphere_in_HSE06": {"s": 0.002, "p": 0.064}, "isotropic_a_MHz": {"HSE06": -14.5, "DD-PBE0": -14.1, "r²SCAN": -19.0, "PBEsol": -10.0}, "core's_part_of_a_in_HSE06_MHz": 10.3, "axial_b_MHz": {"HSE06": -12.2, "DD-PBE0": -13.0, "r²SCAN": -16.0, "PBEsol": -15.8}, "principal_values_in_HSE06_MHz": [-38.9, -2.55, -2.05], "axis_of_b_in_HSE06": "-0.24 0.04 0.97", "quadrupole_coupling_eQVzz/h_MHz": {"HSE06": -1.16, "DD-PBE0": -1.23, "r²SCAN": -1.43, "PBEsol": -1.31}, "η_in_HSE06": 0.34}, {"nucleus": "¹⁷O", "count": 1, "place_Å": "-0.35 1.78 -3.01", "from_the_nearest_atom_with_the_most_spin_Å": 2.74, "neighbours": "3 Hf at 2.02 to 2.21 Å", "spin_on_each_atom": {"HSE06": 0.054, "DD-PBE0": 0.058, "r²SCAN": 0.071, "PBEsol": 0.075}, "spin_in_its_sphere_in_HSE06": {"s": 0.002, "p": 0.049}, "isotropic_a_MHz": {"HSE06": -9.57, "DD-PBE0": -9.23, "r²SCAN": -12.8, "PBEsol": -6.31}, "core's_part_of_a_in_HSE06_MHz": 8.02, "axial_b_MHz": {"HSE06": -9.55, "DD-PBE0": -10.1, "r²SCAN": -12.0, "PBEsol": -11.8}, "principal_values_in_HSE06_MHz": [-28.7, -0.21, 0.18], "axis_of_b_in_HSE06": "-0.43 0.90 -0.06", "quadrupole_coupling_eQVzz/h_MHz": {"HSE06": -0.98, "DD-PBE0": -0.99, "r²SCAN": -1.02, "PBEsol": -0.94}, "η_in_HSE06": 0.15}, {"nucleus": "¹⁷⁷Hf", "count": 1, "place_Å": "-1.67 0.38 -2.40", "from_the_nearest_atom_with_the_most_spin_Å": 2.15, "neighbours": "7 O at 2.02 to 2.26 Å", "spin_on_each_atom": {"HSE06": -0.013, "DD-PBE0": -0.013, "r²SCAN": -0.013, "PBEsol": -0.009}, "spin_in_its_sphere_in_HSE06": {"s": -0.001, "p": -0.001, "d": -0.013}, "isotropic_a_MHz": {"HSE06": -19.5, "DD-PBE0": -19.0, "r²SCAN": -18.2, "PBEsol": -13.2}, "axial_b_MHz": {"HSE06": -0.74, "DD-PBE0": -0.71, "r²SCAN": -0.6, "PBEsol": -0.38}, "principal_values_in_HSE06_MHz": [-21.0, -19.3, -18.2], "axis_of_b_in_HSE06": "0.79 -0.62 0.03"}, {"nucleus": "¹⁷O", "count": 1, "place_Å": "0.61 -1.54 -4.63", "from_the_nearest_atom_with_the_most_spin_Å": 2.72, "neighbours": "3 Hf at 2.05 to 2.13 Å", "spin_on_each_atom": {"HSE06": 0.038, "DD-PBE0": 0.042, "r²SCAN": 0.061, "PBEsol": 0.072}, "spin_in_its_sphere_in_HSE06": {"s": 0.001, "p": 0.035}, "isotropic_a_MHz": {"HSE06": -4.96, "DD-PBE0": -4.79, "r²SCAN": -8.72, "PBEsol": -3.94}, "core's_part_of_a_in_HSE06_MHz": 5.73, "axial_b_MHz": {"HSE06": -6.9, "DD-PBE0": -7.44, "r²SCAN": -10.3, "PBEsol": -11.3}, "principal_values_in_HSE06_MHz": [-18.8, 2.12, 1.77], "axis_of_b_in_HSE06": "-0.31 0.63 0.71", "quadrupole_coupling_eQVzz/h_MHz": {"HSE06": 0.67, "DD-PBE0": 0.7, "r²SCAN": 0.87, "PBEsol": 0.92}, "η_in_HSE06": 0.83}, {"nucleus": "¹⁷⁷Hf", "count": 1, "place_Å": "1.45 -2.32 -2.83", "from_the_nearest_atom_with_the_most_spin_Å": 2.19, "neighbours": "7 O at 2.05 to 2.21 Å", "spin_on_each_atom": {"HSE06": -0.011, "DD-PBE0": -0.011, "r²SCAN": -0.013, "PBEsol": -0.009}, "spin_in_its_sphere_in_HSE06": {"p": -0.001, "d": -0.011}, "isotropic_a_MHz": {"HSE06": -16.1, "DD-PBE0": -15.8, "r²SCAN": -15.6, "PBEsol": -12.2}, "axial_b_MHz": {"HSE06": -0.78, "DD-PBE0": -0.74, "r²SCAN": -0.6, "PBEsol": -0.37}, "principal_values_in_HSE06_MHz": [-17.7, -15.5, -15.1], "axis_of_b_in_HSE06": "-0.61 0.70 0.37"}], "agreement_between_methods": {"about": "Each is against HSE06. The overlap is 1 − Σ|s − s′|/Σ(|s| + |s′|) over all atoms, and is 1 where their spins are the same. The counts and the mean are over the shells above that have a principal value of 5 MHz or more in HSE06, and the mean is of the changes' sizes, in the principal value whose axis lies nearest to that of HSE06's largest. DD-PBE0 has nearly HSE06's share of exact exchange in this host, so their agreement is little test.", "DD-PBE0": {"overlap_of_the_atoms'_spins": 0.98, "shells_with_the_same_sign_of_a": "8 of 8", "same_strongest_shell": true, "mean_change_in_the_largest_principal_value_percent": 3}, "r²SCAN": {"overlap_of_the_atoms'_spins": 0.86, "shells_with_the_same_sign_of_a": "8 of 8", "same_strongest_shell": true, "mean_change_in_the_largest_principal_value_percent": 20}, "PBEsol": {"overlap_of_the_atoms'_spins": 0.69, "shells_with_the_same_sign_of_a": "8 of 8", "same_strongest_shell": true, "mean_change_in_the_largest_principal_value_percent": 30}}, "host_crystal": {"space_group": "P2_1/c", "primitive_cell_Å": ["5.1136 0.0000 -0.0068", "0.0000 5.1816 0.0000", "-0.8647 0.0000 5.2237"], "supercell_matrix": [[-1, 2, -1], [1, 2, 1], [2, -1, -1]], "nearest_image_Å": 12.4}, "run_times": ["a rough start in PBEsol or PBEsol+U, an HSE06 relaxation, and the couplings in HSE06 and then in the three other methods, in VASP (145 atoms): 9,996 s on 16 vCPUs (Intel Xeon)."]}